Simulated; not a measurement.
{"formula": "Mn2ZnAs2", "space_group": "C2", "property": "the gap and the moments in a hybrid functional", "method": {"name": "a hybrid functional, starting from the crystal as relaxed in r²SCAN", "program": "dft", "settings": {"hybrid": "B3LYP"}, "run_in": "B3LYP", "as_run": ["The DFT code calculated the crystal as relaxed in r²SCAN, with no atom moved and in its magnetic order, in B3LYP, which has 20% exact exchange at every range, with parameters fitted to molecules."], "in_general": "Bands and any moments are made self-consistent in the hybrid from the ground state's magnetic order, with atoms held and without spin–orbit coupling. The less a crystal screens, the more exact exchange it needs. In our tests against 125 nonmagnetic solids' measured gaps, HSE06 was mostly nearer where PBE0 gave under 5 eV, which averaged 0.5 too wide. PBE0 was nearer above. Beyond 6.5 eV both fell short. The DFT code gives the levels and the moments, and our own scripts find the band edges among them.", "caveats": ["This follows a structure of 1991, with all the Zn in octahedra. The real crystal may have Zn and Mn mixed."]}, "notes": ["The DFT code calculated the crystal as relaxed in r²SCAN, with no atom moved and in its magnetic order, in B3LYP, which has 20% exact exchange at every range, with parameters fitted to molecules."], "values": {"band_gap_by_B3LYP_in_eV": 1.47}, "structure": {"cell": {"a": 6.626, "b": 4.449, "c": 6.719, "beta": 100.05}, "sites": [["Mn", "4c", 0.1672, 0, 0.3729], ["Zn", "2a", 0, 0.2421, 0], ["As", "4c", 0.2207, 0.013, 0.7603]], "relaxed_in": "r²SCAN", "starting_structure": "a calculated one from the Materials Project"}, "notes_on_the_results": {"notes": ["Band gap (B3LYP): 1.47 eV, indirect. The least direct gap is 1.57 eV. That is in the zone of the magnetic cell, which is twice as large as the crystal's primitive cell and folds its bands. r²SCAN's own gap is 0.62 eV, and its least direct gap is 0.71 eV.", "Moments in B3LYP: Mn 4.06 (3.95 before) μB, with a net moment of 0.00 μB per formula unit."]}, "run_times": {"this_calculation": ["B3LYP single point (10 atoms, 50 k-points, spin-polarised): 30 s on 16 vCPUs (AMD EPYC).", "B3LYP single point with band energies (10 atoms, 50 k-points, bands at 10 k-points, spin-polarised): 3.1 min on 16 vCPUs (Intel Xeon).", "Together these used 57 vCPU-minutes."]}}